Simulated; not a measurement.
{"formula": "Na2Pd(NO3)4", "space_group": "P2_1/c", "property": "spin–orbit splittings at the band edges", "method": {"name": "r²SCAN with spin–orbit coupling", "program": "dft", "known_error": "In our tests on 11 semiconductors with no atom heavier than tellurium, r²SCAN's split-off energies were typically 5% under the measured ones (in Carrier and Wei, arXiv:cond-mat/0403409), while its gaps are usually too narrow, and its spin splittings have had only one test against measurement (Sakano et al., arXiv:1205.3005)."}, "notes": ["The bands, and so the gap, were made self-consistent with spin–orbit coupling, with no atom moved.", "The crystal has an inversion, which with time reversal keeps every level twofold, so no band's spins are split.", "Coordinates of k are in the reciprocal axes of the conventional cell.", "The remaining notes are on the crystal's structure and ground state.", "In our tests on compounds of Rh, Ir, Pd, Pt or Au with oxygen or a halogen, the gap in r²SCAN was typically 30 to 50% narrower than HSE06's, which may itself be too wide."], "structure": {"cell": {"a": 7.081, "b": 7.836, "c": 8.941, "beta": 92.61}, "sites": [["Na", "4e", 0.276, 0.0654, 0.3813], ["Pd", "2a", 0, 0, 0], ["N", "4e", 0.1444, 0.1029, 0.7206], ["N", "4e", 0.3141, 0.7182, 0.5682], ["O", "4e", 0.0519, 0.5221, 0.1779], ["O", "4e", 0.1484, 0.1462, 0.8619], ["O", "4e", 0.1755, 0.6977, 0.4693], ["O", "4e", 0.237, 0.1931, 0.6389], ["O", "4e", 0.3431, 0.6136, 0.6682], ["O", "4e", 0.4107, 0.6521, 0.0526]], "relaxed_in": "r²SCAN", "starting_structure": "a measured one from the Crystallography Open Database"}, "values": {"r²SCAN_gap_without_the_coupling_eV": 2.19, "r²SCAN_gap_with_the_coupling_eV": 2.17, "valence_top_at": "zone-boundary point k = (0.5, 0.5, −0.5)", "conduction_bottom_at": "zone-boundary point k = (0.5, 0, 0)", "valence_spin_splitting_meV": 0, "valence_spin_splitting_coefficient_α_eV_Å": 0, "conduction_spin_splitting_meV": 0, "conduction_spin_splitting_coefficient_α_eV_Å": 0}, "ground_state": {"method": "r²SCAN", "program": "dft", "energy_above_hull_meV_per_atom": 0, "magnetic_order": "none"}, "notes_on_the_results": {"notes": ["Without the coupling, neither edge is a threefold level that lies clear of the other bands, so no split-off energy is given."]}, "run_times": {"this_property": ["r²SCAN+SOC single point with band energies (38 atoms, 24 k-points, with a search for the band edges over many further k-points): 36 s on 16 vCPUs (AMD EPYC)."]}}